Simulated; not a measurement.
{"formula": "PtTeSe4", "space_group": "C2/m", "property": "relaxed structure and formation energy", "method": {"name": "r²SCAN+rVV10", "program": "dft", "known_error": "On layered crystals in our tests, it missed measured formation enthalpies by 0.08 eV per atom and volumes by 1.9% on average. Its competing phases and elements may have used any of our builds. Put on one zero, their energies agreed within 0.13 meV per atom in nine of ten, but about one magnetic run in fifty ended in another state."}, "notes": ["A learned potential took the relaxation's first steps, and DFT finished it. No distortion of lower symmetry was looked for, except any that an order of spins or orbitals brings, so the crystal may be unstable against one.", "The values with spin–orbit coupling rest on a further run, with no atom moved. All the others leave it out.", "The hull is built from a list of measured and predicted phases of these elements, in the same method. Most of those were relaxed by a learned potential and then loosely by DFT, which in a few left the potential's cell as it was.", "In our tests the cohesive energies of 22 transition metals missed by 0.4 eV per atom on average, and a compound carries its elements' errors in proportion.", "The states at the Fermi level are averaged over about 0.1 eV.", "A label such as Se1 counts that element's sites, in the structure's order.", "The formation energy is relative to fcc Pt, trigonal Te and trigonal Se.", "Our list of phases has no other structure of this formula, so none was compared."], "structure": {"cell": {"a": 13.616, "b": 3.796, "c": 6.563, "beta": 118.84}, "sites": [["Pt", "2a", 0, 0, 0], ["Te", "2d", 0, 0.5, 0.5], ["Se", "4i", 0.1326, 0, 0.4358], ["Se", "4i", 0.3792, 0, 0.015]], "relaxed_in": "r²SCAN+rVV10", "before_relaxation": {"source": "a calculated one from the Alexandria database", "space_group": "C2/m", "cell": {"a": 14.301, "b": 3.85, "c": 6.65, "beta": 115.72}, "sites": [["Pt", "2a", 0, 0, 0], ["Te", "2d", 0, 0.5, 0.5], ["Se", "4i", 0.123, 0, 0.4163], ["Se", "4i", 0.3888, 0, 0.0294]]}}, "values": {"formation_energy_eV_per_atom": -0.158, "energy_above_hull_meV_per_atom": 70, "cohesive_energy_eV_per_atom": 3.4, "band_gap_eV": 0.0, "states_at_fermi_level_per_eV_per_atom": 0.09, "unenhanced_sommerfeld_coefficient_mJ_per_K2_per_mol_of_atoms": 0.22, "density_g_per_cm3": 7.14, "volume_Å3_per_atom": 24.76, "magnetic_order": "none", "formation_energy_with_spin_orbit_eV_per_atom": -0.149, "band_gap_with_spin_orbit_eV": 0.0, "states_at_fermi_level_with_spin_orbit_per_eV_per_atom": 0.09, "dimensions_of_bonding": 2, "is_polar": false, "nearest_neighbours_Å": {"Pt–Se": 2.54, "Te–Se": 2.79}, "neighbours": {"Pt": "6 Se at 2.54 Å [PtSe₆ octahedron, angles 84 to 96°]", "Te": "6 Se at 2.79 Å [TeSe₆ octahedron, angles 84 to 96°]", "Se1": "1 Pt at 2.54 Å and 2 Te at 2.79 Å", "Se2": "2 Pt at 2.54 Å and 1 Te at 2.79 Å"}, "shortest_distances_of_other_pairs_Å": {"Pt–Pt": 3.8}, "lowest_mixture_of_other_formulas": [{"formula": "PtSe2", "space_group": "P-3m1", "share_of_atoms": 0.5, "formation_energy_eV_per_atom": -0.443, "structure_is_from": "the Materials Project"}, {"formula": "TeSe2", "space_group": "C2", "share_of_atoms": 0.5, "formation_energy_eV_per_atom": -0.014, "structure_is_from": "the Materials Project"}], "energy_above_that_mixture_meV_per_atom": 70}, "notes_on_the_results": {"notes": ["Through its 6 Se, Pt shares edges with 2 Pt and 4 Te. Through its 6 Se, Te shares edges with 4 Pt and 2 Te.", "The strongest bonds, judged by their lengths, form layers, and the shortest contact between those is Se–Se at 3.45 Å.", "No lower state came from starting with parallel spins.", "It has no gap, as the valence and conduction bands overlap, by at least 0.21 eV.", "With spin–orbit coupling it has no gap, as the valence and conduction bands overlap by at least 0.18 eV. Without it there is none, as they overlap by at least 0.21 eV. The two overlaps come from different k-points, so a change in them needn't all be the coupling's."]}, "run_times": {"relaxation_and_ground_state": ["The learned potential PET-MAD, first guess at the structure, which DFT may not use (6 atoms): 14 s on 4 vCPUs (Intel Xeon).", "r²SCAN+rVV10 single point, 3 runs (6 atoms): from 10 s (243 k-points, light settings) to 18 s (360 k-points) on 4 vCPUs (AMD EPYC), summing to 39 s.", "r²SCAN+rVV10 single point, 2 runs (6 atoms, 243 k-points, spin-polarised, light settings): 7 to 8 s each on 16 vCPUs (AMD EPYC).", "r²SCAN+rVV10 relaxation, 2 runs (6 atoms): 11 s (135 k-points, 8 steps) and 11 s (648 k-points, 5 steps) on 16 vCPUs (AMD EPYC).", "r²SCAN+rVV10 single point with band energies, 2 runs (6 atoms, 288 k-points): 12 s (bands at 414 k-points) and 32 s (bands at 1,588 k-points) on 16 vCPUs (AMD EPYC).", "r²SCAN+rVV10 single point with band energies, 2 runs (6 atoms, 288 k-points): 13 s (bands at 8 k-points) and 16 s (bands at 36 k-points) on 4 vCPUs (AMD EPYC).", "r²SCAN+rVV10 single point with density of states (6 atoms, 135 k-points, 1,080-point k-mesh for the density of states): 12 s on 16 vCPUs (AMD EPYC).", "r²SCAN+rVV10+SOC single point with density of states (6 atoms, 135 k-points, 1,080-point k-mesh for the density of states): 77 s on 16 vCPUs (AMD EPYC).", "r²SCAN+rVV10+SOC single point with band energies (6 atoms, 135 k-points, bands at 12 k-points): 11 s on 16 vCPUs (AMD EPYC).", "Together these used 54 vCPU-minutes."]}}